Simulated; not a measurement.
{"formula": "VMo15", "space_group": "Cmmm", "property": "relaxed structure and formation energy", "method": {"name": "r²SCAN", "program": "dft", "known_error": "On alloys and other crystals with few anions or none in our tests, it missed measured formation enthalpies by 0.05 eV per atom and volumes by 1.5% on average. Its competing phases and elements may have used any of our builds. Put on one zero, their energies agreed within 0.13 meV per atom in nine of ten, but about one magnetic run in fifty ended in another state."}, "notes": ["A learned potential took the relaxation's first steps, and DFT finished it. No distortion of lower symmetry was looked for, except any that an order of spins or orbitals brings, so the crystal may be unstable against one.", "The hull is built from a list of measured and predicted phases of these elements, in the same method. Most of those were relaxed by a learned potential and then loosely by DFT, which in a few left the potential's cell as it was.", "In our tests the cohesive energies of 22 transition metals missed by 0.4 eV per atom on average, and a compound carries its elements' errors in proportion.", "The states at the Fermi level are averaged over about 0.1 eV.", "A label such as Mo1 counts that element's sites, in the structure's order.", "The formation energy is relative to bcc V and bcc Mo.", "Our list of phases has no other structure of this formula, so none was compared."], "values": {"formation_energy_eV_per_atom": -0.031, "energy_above_hull_meV_per_atom": 0, "cohesive_energy_eV_per_atom": 5.6, "band_gap_eV": 0.0, "states_at_fermi_level_per_eV_per_atom": 0.5, "unenhanced_sommerfeld_coefficient_mJ_per_K2_per_mol_of_atoms": 1.17, "density_g_per_cm3": 9.99, "volume_Å3_per_atom": 15.48, "magnetic_order": "none", "dimensions_of_bonding": 3, "is_polar": false, "nearest_neighbours_Å": {"V–Mo": 2.7, "Mo–Mo": 2.71}, "neighbours": {"V": "14 Mo (8 at 2.70 to 2.72 and 6 at 3.12 to 3.14 Å)", "Mo1": "12 Mo (4 at 2.71, 4 at 2.72 and 4 at 3.14 Å) and 2 V at 3.14 Å", "Mo2, Mo3 and Mo5": "14 Mo (8 at 2.72 to 2.74 and 6 at 3.14 to 3.16 Å)", "Mo4": "12 Mo (6 at 2.71 to 2.72 and 6 at 3.13 to 3.14 Å) and 2 V at 2.72 Å", "Mo6": "13 Mo (8 at 2.71 to 2.73 and 5 at 3.14 to 3.16 Å) and 1 V at 3.12 Å", "Mo7": "1 V at 2.70 Å and 13 Mo (7 at 2.71 to 2.74 and 6 at 3.13 to 3.16 Å)"}, "lowest_mixture_of_other_formulas": [{"formula": "VMo11", "space_group": "Immm", "share_of_atoms": 0.75, "formation_energy_eV_per_atom": -0.041, "structure_is_by_analogy": true}, {"formula": "Mo", "share_of_atoms": 0.25}], "energy_above_that_mixture_meV_per_atom": 0}, "structure": {"cell": {"a": 6.281, "b": 8.883, "c": 8.881}, "sites": [["V", "2a", 0, 0, 0], ["Mo", "2b", 0.5, 0, 0], ["Mo", "2c", 0.5, 0, 0.5], ["Mo", "2d", 0, 0, 0.5], ["Mo", "4e", 0.25, 0.25, 0], ["Mo", "4f", 0.25, 0.25, 0.5], ["Mo", "8n", 0, 0.249, 0.2485], ["Mo", "8o", 0.2488, 0, 0.2483]], "relaxed_in": "r²SCAN", "before_relaxation": {"source": "a guess, made by putting other elements into another crystal's structure, and relaxing or resizing it with learned potentials", "space_group": "Cmmm", "cell": {"a": 6.287, "b": 8.888, "c": 8.894}, "sites": [["V", "2a", 0, 0, 0], ["Mo", "2b", 0.5, 0, 0], ["Mo", "2c", 0.5, 0, 0.5], ["Mo", "2d", 0, 0, 0.5], ["Mo", "4e", 0.25, 0.25, 0], ["Mo", "4f", 0.25, 0.25, 0.5], ["Mo", "8n", 0, 0.2491, 0.2488], ["Mo", "8o", 0.2488, 0, 0.2484]]}}, "notes_on_the_results": {"notes": ["The relaxed crystal is itself among the listed phases, one built by analogy with a form of VWMo₁₄.", "No lower state came from starting with parallel or opposed spins."]}, "run_times": {"relaxation_and_ground_state": ["The learned potential PET-OMat, first guess at the structure, which DFT may not use (16 atoms): 9 s on 4 vCPUs (Intel Xeon).", "r²SCAN single point, 3 runs (16 atoms): from 15 s (144 k-points, light settings) to 22 s (48 k-points, spin-polarised) on 4 vCPUs (AMD EPYC), summing to 53 s.", "r²SCAN single point, 8 runs: from 11 s (16 atoms, 144 k-points, spin-polarised, light settings) to 32 s (32 atoms, 64 k-points, spin-polarised, light settings) on 16 vCPUs (AMD EPYC), summing to 2.9 min.", "r²SCAN relaxation, 2 runs (16 atoms, 5 steps): 12 s (144 k-points) and 39 s (864 k-points) on 16 vCPUs (AMD EPYC).", "r²SCAN single point with band energies (16 atoms, 245 k-points, bands at 154 k-points): 25 s on 16 vCPUs (AMD EPYC).", "Together these used 71 vCPU-minutes."]}}